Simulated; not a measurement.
{"material": "amorphous Zr₀.₈Ge₀.₂O₂ on 4H-SiC", "family": "amorphous insulators on GaN and silicon carbide", "design": {"channel": "4H-SiC", "host": "Zr", "guest": "Ge", "share": 0.2, "nitrogen": 0}, "what": "one periodic stack of amorphous Zr₀.₈Ge₀.₂O₂ and 4H-SiC(0001), with two interfaces", "formula": "Zr24C120Ge6H24O72Si120", "method": "Quenched from the melt with the learned potential PET-MAD, and partly relaxed in r²SCAN with the channel's inner planes held. The barriers use this stack's line-up, HSE06 edges for the channel, and dielectric-dependent PBE0 edges for the vibrating glass. The channel is two mirrored halves, whose backs are capped with hydrogen and face each other across a gap.", "check_against_measurements": {"summary": "Barriers for holes were compared with 18 photoemission values from three groups, mostly of simple oxides on GaN. A change of insulator within one group's values was 0.63 eV off, against 1.03 eV for predicting no change, but among the metal oxides alone it was hardly better than predicting no change. Barriers for electrons failed the same check (1.6 eV off, no better than no change), and oxynitrides, the interface's own dipole and the other properties are unchecked.", "properties": {"barrier for holes": {"bar": "missed, with an error in a change of 0.63 eV, where 0.5 was allowed and predicting no change gives 1.03", "least_change_taken_as_resolved": "0.65 eV"}}, "failed": {"barrier for electrons": "an error in a change of 1.63 eV, against a bar of 0.50 and 1.60 for predicting no change"}}, "known_limit": "Against 12 measured cases on GaN and SiC, ten of this method's conduction edges were within about 0.8 eV, as often high as low. MgO's was about 3 eV too low, and that of an oxide of Al and Ti 1.5 eV too high. So a change in the barrier for electrons between insulators was no better than predicting none.", "caveats": ["By our own rule, a cell is partly crystallised if its cations' strongest Bragg peak is over half a perfect crystal's. Glassy ones have 0.15 to 0.4 of it, and some lie between.", "The hybrid's gaps of these glasses can miss those of real films by about 2 eV either way. Silica's is 9.9 eV against a measured 8.9 (Afanas'ev and Stesmans, 2000), and MgO's barriers on GaN are 2.3 eV for holes and 0.1 for electrons, against a measured 1.2 and 2.8 (Supardan and colleagues, 2019)."], "quench_ps": 13.8, "partly_crystallised": false, "strongest_bragg_peak_of_the_cations": 0.315, "barriers_ev": {"electrons": 0.762, "holes": 1.947}, "r2scan_gap_at_one_k_point_ev": 2.861, "largest_force_left_ev_angstrom": 0.106, "structure_from_learned_potential": {"lattice_angstrom": [[9.228, 5.328, 0.0], [-9.228, 5.328, 0.0], [0.0, 0.0, 43.206]], "sites_fractional": [["Si", 1.0, 0.5073, 0.6344], ["Si", 0.169, 0.8388, 0.6351], ["Si", 0.0008, 0.007, 0.6363], ["Si", 0.1712, 0.3434, 0.6331], ["Si", 0.3351, 0.6745, 0.6362], ["Si", 0.3356, 0.1735, 0.6339], ["Si", 0.5024, 0.5077, 0.6327], ["Si", 0.6687, 0.839, 0.6365], ["Si", 0.5005, 0.0014, 0.6364], ["Si", 0.6675, 0.3372, 0.6325], ["Si", 0.8327, 0.6718, 0.6331], ["Si", 0.8371, 0.1734, 0.6351], ["C", 0.1673, 0.6716, 0.6203], ["C", 0.3351, 0.005, 0.6208], ["C", 0.1676, 0.1714, 0.6202], ["C", 0.3367, 0.5088, 0.6196], ["C", 0.5027, 0.8376, 0.6206], ["C", 0.5016, 0.3384, 0.6188], ["C", 0.6679, 0.6738, 0.6195], ["C", 0.8348, 0.0053, 0.6209], ["C", 0.6678, 0.1692, 0.6207], ["C", 0.8333, 0.504, 0.6191], ["C", 0.0025, 0.8403, 0.6207], ["C", 0.0013, 0.3403, 0.6199], ["Si", 0.1668, 0.6674, 0.5764], ["Si", 0.3335, 0.0004, 0.5766], ["Si", 0.1664, 0.1668, 0.5763], ["Si", 0.334, 0.5021, 0.576], ["Si", 0.5006, 0.8339, 0.5768], ["Si", 0.5001, 0.334, 0.5755], ["Si", 0.6666, 0.6683, 0.576], ["Si", 0.8333, 0.0007, 0.5767], ["Si", 0.6666, 0.1664, 0.5764], ["Si", 0.8334, 0.5006, 0.5757], ["Si", 0.0008, 0.8351, 0.5765], ["Si", 1.0, 0.3345, 0.5761], ["C", 0.1667, 0.5, 0.5616], ["C", 0.3333, 0.8333, 0.5616], ["C", 0.1667, 1.0, 0.5616], ["C", 0.3333, 0.3333, 0.5616], ["C", 0.5, 0.6667, 0.5616], ["C", 0.5, 0.1667, 0.5616], ["C", 0.6667, 0.5, 0.5616], ["C", 0.8333, 0.8333, 0.5616], ["C", 0.6667, 1.0, 0.5616], ["C", 0.8333, 0.3333, 0.5616], ["C", 0.0, 0.6667, 0.5616], ["C", 0.0, 0.1667, 0.5616], ["Si", 0.1667, 0.5, 0.5177], ["Si", 0.3333, 0.8333, 0.5177], ["Si", 0.1667, 1.0, 0.5177], ["Si", 0.3333, 0.3333, 0.5177], ["Si", 0.5, 0.6667, 0.5177], ["Si", 0.5, 0.1667, 0.5177], ["Si", 0.6667, 0.5, 0.5177], ["Si", 0.8333, 0.8333, 0.5177], ["Si", 0.6667, 1.0, 0.5177], ["Si", 0.8333, 0.3333, 0.5177], ["Si", 0.0, 0.6667, 0.5177], ["Si", 0.0, 0.1667, 0.5177], ["C", 0.1667, 0.6667, 0.5031], ["C", 0.3333, 0.0, 0.5031], ["C", 0.1667, 0.1667, 0.5031], ["C", 0.3333, 0.5, 0.5031], ["C", 0.5, 0.8333, 0.5031], ["C", 0.5, 0.3333, 0.5031], ["C", 0.6667, 0.6667, 0.5031], ["C", 0.8333, 0.0, 0.5031], ["C", 0.6667, 0.1667, 0.5031], ["C", 0.8333, 0.5, 0.5031], ["C", 0.0, 0.8333, 0.5031], ["C", 0.0, 0.3333, 0.5031], ["Si", 0.1667, 0.6667, 0.4594], ["Si", 0.3333, 0.0, 0.4594], ["Si", 0.1667, 0.1667, 0.4594], ["Si", 0.3333, 0.5, 0.4594], ["Si", 0.5, 0.8333, 0.4594], ["Si", 0.5, 0.3333, 0.4594], ["Si", 0.6667, 0.6667, 0.4594], ["Si", 0.8333, 0.0, 0.4594], ["Si", 0.6667, 0.1667, 0.4594], ["Si", 0.8333, 0.5, 0.4594], ["Si", 0.0, 0.8333, 0.4594], ["Si", 0.0, 0.3333, 0.4594], ["C", 1.0, 0.5, 0.445], ["C", 0.1667, 0.8333, 0.445], ["C", 0.0, 0.0, 0.445], ["C", 0.1667, 0.3333, 0.445], ["C", 0.3333, 0.6667, 0.445], ["C", 0.3333, 0.1667, 0.445], ["C", 0.5, 0.5, 0.445], ["C", 0.6667, 0.8333, 0.445], ["C", 0.5, 1.0, 0.445], ["C", 0.6667, 0.3333, 0.445], ["C", 0.8333, 0.6667, 0.445], ["C", 0.8333, 0.1667, 0.445], ["Si", 1.0, 0.5, 0.4012], ["Si", 0.1667, 0.8333, 0.4012], ["Si", 0.0, 0.0, 0.4012], ["Si", 0.1667, 0.3333, 0.4012], ["Si", 0.3333, 0.6667, 0.4012], ["Si", 0.3333, 0.1667, 0.4012], ["Si", 0.5, 0.5, 0.4012], ["Si", 0.6667, 0.8333, 0.4012], ["Si", 0.5, 1.0, 0.4012], ["Si", 0.6667, 0.3333, 0.4012], ["Si", 0.8333, 0.6667, 0.4012], ["Si", 0.8333, 0.1667, 0.4012], ["C", 0.1667, 0.6667, 0.3866], ["C", 0.3333, 0.0, 0.3866], ["C", 0.1667, 0.1667, 0.3866], ["C", 0.3333, 0.5, 0.3866], ["C", 0.5, 0.8333, 0.3866], ["C", 0.5, 0.3333, 0.3866], ["C", 0.6667, 0.6667, 0.3866], ["C", 0.8333, 0.0, 0.3866], ["C", 0.6667, 0.1667, 0.3866], ["C", 0.8333, 0.5, 0.3866], ["C", 0.0, 0.8333, 0.3866], ["C", 0.0, 0.3333, 0.3866], ["H", 0.1667, 0.6667, 0.3618], ["H", 0.3333, 0.0, 0.3618], ["H", 0.1667, 0.1667, 0.3618], ["H", 0.3333, 0.5, 0.3618], ["H", 0.5, 0.8333, 0.3618], ["H", 0.5, 0.3333, 0.3618], ["H", 0.6667, 0.6667, 0.3618], ["H", 0.8333, 0.0, 0.3618], ["H", 0.6667, 0.1667, 0.3618], ["H", 0.8333, 0.5, 0.3618], ["H", 0.0, 0.8333, 0.3618], ["H", 0.0, 0.3333, 0.3618], ["Si", 0.9983, 0.4965, 0.0001], ["Si", 0.1658, 0.8343, 0.0004], ["Si", 0.9991, 0.9947, 0.9994], ["Si", 0.1676, 0.3341, 0.9992], ["Si", 0.3339, 0.6628, 0.0006], ["Si", 0.3394, 0.168, 0.0001], ["Si", 0.4991, 0.4978, 0.9994], ["Si", 0.6664, 0.8322, 0.0001], ["Si", 0.497, 0.9937, 0.0002], ["Si", 0.6696, 0.3367, 0.9996], ["Si", 0.8368, 0.6652, 0.0002], ["Si", 0.8387, 0.1643, 0.9988], ["C", 0.1659, 0.6657, 0.0134], ["C", 0.3333, 0.9989, 0.0149], ["C", 0.1675, 0.1646, 0.0126], ["C", 0.3337, 0.4973, 0.015], ["C", 0.5005, 0.8308, 0.0153], ["C", 0.5028, 0.3338, 0.0149], ["C", 0.6682, 0.6654, 0.0133], ["C", 0.8346, 0.9977, 0.0144], ["C", 0.6681, 0.1655, 0.0121], ["C", 0.8347, 0.4994, 0.015], ["C", 0.9999, 0.8318, 0.0151], ["C", 0.0006, 0.3322, 0.0146], ["Si", 0.1664, 0.6664, 0.0579], ["Si", 0.3332, 0.9998, 0.0584], ["Si", 0.1667, 0.1663, 0.0575], ["Si", 0.3334, 0.4993, 0.0583], ["Si", 0.5002, 0.8329, 0.0585], ["Si", 0.5005, 0.3335, 0.0583], ["Si", 0.6668, 0.6664, 0.0578], ["Si", 0.8337, 0.9998, 0.0581], ["Si", 0.6671, 0.1666, 0.0574], ["Si", 0.8335, 0.4998, 0.0585], ["Si", 0.9998, 0.8332, 0.0586], ["Si", 0.0, 0.3331, 0.0581], ["C", 0.1667, 0.5, 0.0727], ["C", 0.3333, 0.8333, 0.0727], ["C", 0.1667, 1.0, 0.0727], ["C", 0.3333, 0.3333, 0.0727], ["C", 0.5, 0.6667, 0.0727], ["C", 0.5, 0.1667, 0.0727], ["C", 0.6667, 0.5, 0.0727], ["C", 0.8333, 0.8333, 0.0727], ["C", 0.6667, 1.0, 0.0727], ["C", 0.8333, 0.3333, 0.0727], ["C", 0.0, 0.6667, 0.0727], ["C", 0.0, 0.1667, 0.0727], ["Si", 0.1667, 0.5, 0.1166], ["Si", 0.3333, 0.8333, 0.1166], ["Si", 0.1667, 1.0, 0.1166], ["Si", 0.3333, 0.3333, 0.1166], ["Si", 0.5, 0.6667, 0.1166], ["Si", 0.5, 0.1667, 0.1166], ["Si", 0.6667, 0.5, 0.1166], ["Si", 0.8333, 0.8333, 0.1166], ["Si", 0.6667, 1.0, 0.1166], ["Si", 0.8333, 0.3333, 0.1166], ["Si", 0.0, 0.6667, 0.1166], ["Si", 0.0, 0.1667, 0.1166], ["C", 0.1667, 0.6667, 0.1311], ["C", 0.3333, 0.0, 0.1311], ["C", 0.1667, 0.1667, 0.1311], ["C", 0.3333, 0.5, 0.1311], ["C", 0.5, 0.8333, 0.1311], ["C", 0.5, 0.3333, 0.1311], ["C", 0.6667, 0.6667, 0.1311], ["C", 0.8333, 0.0, 0.1311], ["C", 0.6667, 0.1667, 0.1311], ["C", 0.8333, 0.5, 0.1311], ["C", 0.0, 0.8333, 0.1311], ["C", 0.0, 0.3333, 0.1311], ["Si", 0.1667, 0.6667, 0.1748], ["Si", 0.3333, 0.0, 0.1748], ["Si", 0.1667, 0.1667, 0.1748], ["Si", 0.3333, 0.5, 0.1748], ["Si", 0.5, 0.8333, 0.1748], ["Si", 0.5, 0.3333, 0.1748], ["Si", 0.6667, 0.6667, 0.1748], ["Si", 0.8333, 0.0, 0.1748], ["Si", 0.6667, 0.1667, 0.1748], ["Si", 0.8333, 0.5, 0.1748], ["Si", 0.0, 0.8333, 0.1748], ["Si", 0.0, 0.3333, 0.1748], ["C", 1.0, 0.5, 0.1893], ["C", 0.1667, 0.8333, 0.1893], ["C", 0.0, 0.0, 0.1893], ["C", 0.1667, 0.3333, 0.1893], ["C", 0.3333, 0.6667, 0.1893], ["C", 0.3333, 0.1667, 0.1893], ["C", 0.5, 0.5, 0.1893], ["C", 0.6667, 0.8333, 0.1893], ["C", 0.5, 1.0, 0.1893], ["C", 0.6667, 0.3333, 0.1893], ["C", 0.8333, 0.6667, 0.1893], ["C", 0.8333, 0.1667, 0.1893], ["Si", 1.0, 0.5, 0.2331], ["Si", 0.1667, 0.8333, 0.2331], ["Si", 0.0, 0.0, 0.2331], ["Si", 0.1667, 0.3333, 0.2331], ["Si", 0.3333, 0.6667, 0.2331], ["Si", 0.3333, 0.1667, 0.2331], ["Si", 0.5, 0.5, 0.2331], ["Si", 0.6667, 0.8333, 0.2331], ["Si", 0.5, 1.0, 0.2331], ["Si", 0.6667, 0.3333, 0.2331], ["Si", 0.8333, 0.6667, 0.2331], ["Si", 0.8333, 0.1667, 0.2331], ["C", 0.1667, 0.6667, 0.2477], ["C", 0.3333, 0.0, 0.2477], ["C", 0.1667, 0.1667, 0.2477], ["C", 0.3333, 0.5, 0.2477], ["C", 0.5, 0.8333, 0.2477], ["C", 0.5, 0.3333, 0.2477], ["C", 0.6667, 0.6667, 0.2477], ["C", 0.8333, 0.0, 0.2477], ["C", 0.6667, 0.1667, 0.2477], ["C", 0.8333, 0.5, 0.2477], ["C", 0.0, 0.8333, 0.2477], ["C", 0.0, 0.3333, 0.2477], ["H", 0.1667, 0.6667, 0.2725], ["H", 0.3333, 0.0, 0.2725], ["H", 0.1667, 0.1667, 0.2725], ["H", 0.3333, 0.5, 0.2725], ["H", 0.5, 0.8333, 0.2725], ["H", 0.5, 0.3333, 0.2725], ["H", 0.6667, 0.6667, 0.2725], ["H", 0.8333, 0.0, 0.2725], ["H", 0.6667, 0.1667, 0.2725], ["H", 0.8333, 0.5, 0.2725], ["H", 0.0, 0.8333, 0.2725], ["H", 0.0, 0.3333, 0.2725], ["O", 0.0197, 0.7248, 0.8563], ["Zr", 0.8557, 0.1718, 0.7634], ["Zr", 0.4928, 0.354, 0.9289], ["O", 0.5736, 0.1346, 0.849], ["Zr", 0.0757, 0.2073, 0.7025], ["Ge", 0.9191, 0.4259, 0.8303], ["O", 0.9823, 0.9674, 0.9608], ["Zr", 0.2613, 0.4164, 0.816], ["O", 0.1601, 0.8525, 0.9621], ["O", 0.0182, 0.9882, 0.8443], ["O", 0.9238, 0.4017, 0.7897], ["Zr", 0.3493, 0.8414, 0.7056], ["O", 0.1586, 0.9677, 0.9096], ["O", 0.3107, 0.2726, 0.9069], ["O", 0.6747, 0.9615, 0.7448], ["O", 0.8494, 0.1921, 0.6733], ["O", 0.9548, 0.1627, 0.9038], ["O", 0.2345, 0.5291, 0.7821], ["O", 0.0547, 0.2203, 0.7887], ["O", 0.6591, 0.3376, 0.6718], ["Zr", 0.701, 0.1615, 0.8862], ["O", 0.4942, 0.4867, 0.9619], ["O", 0.7862, 0.0764, 0.8026], ["O", 0.9946, 0.3285, 0.7265], ["O", 0.7114, 0.2251, 0.7394], ["O", 0.4003, 0.753, 0.7421], ["O", 0.3323, 0.6896, 0.6734], ["O", 0.3246, 0.8265, 0.9116], ["O", 0.4352, 0.5643, 0.8343], ["Ge", 0.8377, 0.4938, 0.9366], ["O", 0.3358, 0.2989, 0.7915], ["O", 0.4155, 0.2933, 0.8509], ["Ge", 0.1786, 0.1746, 0.7712], ["O", 0.4864, 0.1273, 0.7944], ["O", 0.8611, 0.6646, 0.9619], ["O", 0.6997, 0.5, 0.9097], ["O", 0.3762, 0.7922, 0.8557], ["O", 0.9276, 0.061, 0.7341], ["Zr", 0.0365, 0.3514, 0.9282], ["O", 0.6806, 0.8424, 0.6746], ["Zr", 0.1751, 0.6827, 0.8779], ["O", 0.9396, 0.6792, 0.7883], ["O", 0.5184, 0.1748, 0.9094], ["O", 0.7746, 0.4534, 0.8443], ["O", 0.3916, 0.0273, 0.7296], ["O", 0.491, 0.9901, 0.6736], ["O", 0.1604, 0.3417, 0.9618], ["O", 0.531, 0.7036, 0.8975], ["O", 0.4714, 0.968, 0.9629], ["O", 0.5247, 0.8349, 0.8041], ["Zr", 0.8251, 0.6565, 0.876], ["O", 0.1693, 0.8339, 0.6738], ["O", 0.2666, 0.9926, 0.8432], ["Zr", 0.4778, 0.7887, 0.9317], ["O", 0.2283, 0.8058, 0.799], ["O", 0.1198, 0.9967, 0.7804], ["Zr", 0.224, 0.1442, 0.8692], ["O", 0.8908, 0.7789, 0.7285], ["Zr", 0.5644, 0.303, 0.8249], ["Zr", 0.8421, 0.3427, 0.7027], ["O", 0.1568, 0.5182, 0.9013], ["Ge", 0.0105, 0.8286, 0.9349], ["O", 0.5089, 0.5027, 0.6709], ["Ge", 0.5043, 0.351, 0.6869], ["Zr", 0.4166, 0.9451, 0.8232], ["O", 0.3401, 0.658, 0.9634], ["Zr", 0.564, 0.7567, 0.8527], ["O", 0.1443, 0.7094, 0.7308], ["O", 0.8766, 0.2718, 0.853], ["Zr", 0.3494, 0.0106, 0.931], ["O", 0.6635, 0.8391, 0.9619], ["O", 0.6482, 0.7123, 0.7552], ["O", 0.9811, 0.5135, 0.6729], ["O", 0.8414, 0.3501, 0.9132], ["O", 0.2222, 0.22, 0.7323], ["O", 0.7309, 0.7166, 0.8467], ["O", 0.6378, 0.4138, 0.7835], ["Zr", 0.987, 0.6983, 0.701], ["O", 0.851, 0.517, 0.728], ["Zr", 0.9159, 0.1068, 0.838], ["Zr", 0.7751, 0.8729, 0.7162], ["O", 0.9862, 0.6586, 0.9142], ["Zr", 0.8301, 0.9889, 0.9293], ["Zr", 0.1214, 0.619, 0.7741], ["Zr", 0.7664, 0.5953, 0.7608], ["O", 0.6793, 0.3645, 0.9615], ["O", 0.8349, 0.6741, 0.6704], ["O", 0.8685, 0.8265, 0.9099], ["O", 0.9994, 0.0206, 0.6747], ["O", 0.1045, 0.5432, 0.8374], ["O", 0.8619, 0.158, 0.9613], ["Ge", 0.5492, 0.8047, 0.7655], ["O", 0.9799, 0.4814, 0.9616], ["O", 0.3505, 0.1956, 0.6722], ["O", 0.1408, 0.2642, 0.8497], ["O", 0.3654, 0.1738, 0.9622], ["Zr", 0.0769, 0.8661, 0.8165], ["O", 0.7288, 0.9844, 0.862], ["Zr", 0.5164, 0.2019, 0.7507], ["O", 0.1769, 0.3526, 0.6703], ["O", 0.5396, 0.3759, 0.7256], ["O", 0.6493, 0.9979, 0.9168]]}, "structure_after_r2scan": {"lattice_angstrom": [[9.228, 5.328, 0.0], [-9.228, 5.328, 0.0], [0.0, 0.0, 43.206]], "sites_fractional": [["Si", 0.0007, 0.5054, 0.634], ["Si", 0.1694, 0.8375, 0.6347], ["Si", 0.0021, 0.0059, 0.6362], ["Si", 0.1699, 0.3402, 0.6337], ["Si", 0.3356, 0.6727, 0.6356], ["Si", 0.3365, 0.1732, 0.6343], ["Si", 0.5032, 0.5065, 0.6331], ["Si", 0.6705, 0.8382, 0.6363], ["Si", 0.5017, 0.0008, 0.6353], ["Si", 0.6692, 0.3354, 0.6321], ["Si", 0.834, 0.6702, 0.6331], ["Si", 0.8351, 0.1713, 0.6344], ["C", 0.1678, 0.6703, 0.62], ["C", 0.3354, 0.0048, 0.6208], ["C", 0.1685, 0.1703, 0.6204], ["C", 0.3362, 0.5059, 0.62], ["C", 0.5037, 0.8362, 0.6203], ["C", 0.5025, 0.3374, 0.6192], ["C", 0.6687, 0.6722, 0.6197], ["C", 0.836, 0.0043, 0.6209], ["C", 0.6676, 0.1681, 0.6198], ["C", 0.8343, 0.5028, 0.619], ["C", 0.0028, 0.8392, 0.6206], ["C", 0.0018, 0.3386, 0.62], ["Si", 0.1668, 0.6671, 0.5763], ["Si", 0.3334, 0.0006, 0.5765], ["Si", 0.1666, 0.1665, 0.5764], ["Si", 0.3339, 0.5015, 0.5762], ["Si", 0.501, 0.8336, 0.5767], ["Si", 0.5002, 0.3337, 0.5756], ["Si", 0.6667, 0.668, 0.5761], ["Si", 0.8336, 0.0004, 0.5767], ["Si", 0.6666, 0.1662, 0.5761], ["Si", 0.8336, 0.5003, 0.5756], ["Si", 0.0007, 0.8349, 0.5765], ["Si", 0.0002, 0.3344, 0.5762], ["C", 0.1667, 0.5, 0.5616], ["C", 0.3333, 0.8333, 0.5616], ["C", 0.1667, 1.0, 0.5616], ["C", 0.3333, 0.3333, 0.5616], ["C", 0.5, 0.6667, 0.5616], ["C", 0.5, 0.1667, 0.5616], ["C", 0.6667, 0.5, 0.5616], ["C", 0.8333, 0.8333, 0.5616], ["C", 0.6667, 1.0, 0.5616], ["C", 0.8333, 0.3333, 0.5616], ["C", 0.0, 0.6667, 0.5616], ["C", 0.0, 0.1667, 0.5616], ["Si", 0.1667, 0.5, 0.5177], ["Si", 0.3333, 0.8333, 0.5177], ["Si", 0.1667, 1.0, 0.5177], ["Si", 0.3333, 0.3333, 0.5177], ["Si", 0.5, 0.6667, 0.5177], ["Si", 0.5, 0.1667, 0.5177], ["Si", 0.6667, 0.5, 0.5177], ["Si", 0.8333, 0.8333, 0.5177], ["Si", 0.6667, 1.0, 0.5177], ["Si", 0.8333, 0.3333, 0.5177], ["Si", 0.0, 0.6667, 0.5177], ["Si", 0.0, 0.1667, 0.5177], ["C", 0.1667, 0.6667, 0.5031], ["C", 0.3333, 0.0, 0.5031], ["C", 0.1667, 0.1667, 0.5031], ["C", 0.3333, 0.5, 0.5031], ["C", 0.5, 0.8333, 0.5031], ["C", 0.5, 0.3333, 0.5031], ["C", 0.6667, 0.6667, 0.5031], ["C", 0.8333, 0.0, 0.5031], ["C", 0.6667, 0.1667, 0.5031], ["C", 0.8333, 0.5, 0.5031], ["C", 0.0, 0.8333, 0.5031], ["C", 0.0, 0.3333, 0.5031], ["Si", 0.1667, 0.6667, 0.4594], ["Si", 0.3333, 0.0, 0.4594], ["Si", 0.1667, 0.1667, 0.4594], ["Si", 0.3333, 0.5, 0.4594], ["Si", 0.5, 0.8333, 0.4594], ["Si", 0.5, 0.3333, 0.4594], ["Si", 0.6667, 0.6667, 0.4594], ["Si", 0.8333, 0.0, 0.4594], ["Si", 0.6667, 0.1667, 0.4594], ["Si", 0.8333, 0.5, 0.4594], ["Si", 0.0, 0.8333, 0.4594], ["Si", 0.0, 0.3333, 0.4594], ["C", 1.0, 0.5, 0.445], ["C", 0.1667, 0.8333, 0.445], ["C", 0.0, 0.0, 0.445], ["C", 0.1667, 0.3333, 0.445], ["C", 0.3333, 0.6667, 0.445], ["C", 0.3333, 0.1667, 0.445], ["C", 0.5, 0.5, 0.445], ["C", 0.6667, 0.8333, 0.445], ["C", 0.5, 1.0, 0.445], ["C", 0.6667, 0.3333, 0.445], ["C", 0.8333, 0.6667, 0.445], ["C", 0.8333, 0.1667, 0.445], ["Si", 1.0, 0.5, 0.4012], ["Si", 0.1667, 0.8333, 0.4012], ["Si", 0.0, 0.0, 0.4012], ["Si", 0.1667, 0.3333, 0.4012], ["Si", 0.3333, 0.6667, 0.4012], ["Si", 0.3333, 0.1667, 0.4012], ["Si", 0.5, 0.5, 0.4012], ["Si", 0.6667, 0.8333, 0.4012], ["Si", 0.5, 1.0, 0.4012], ["Si", 0.6667, 0.3333, 0.4012], ["Si", 0.8333, 0.6667, 0.4012], ["Si", 0.8333, 0.1667, 0.4012], ["C", 0.1667, 0.6667, 0.3866], ["C", 0.3333, 0.0, 0.3866], ["C", 0.1667, 0.1667, 0.3866], ["C", 0.3333, 0.5, 0.3866], ["C", 0.5, 0.8333, 0.3866], ["C", 0.5, 0.3333, 0.3866], ["C", 0.6667, 0.6667, 0.3866], ["C", 0.8333, 0.0, 0.3866], ["C", 0.6667, 0.1667, 0.3866], ["C", 0.8333, 0.5, 0.3866], ["C", 0.0, 0.8333, 0.3866], ["C", 0.0, 0.3333, 0.3866], ["H", 0.1667, 0.6667, 0.3618], ["H", 0.3333, 0.0, 0.3618], ["H", 0.1667, 0.1667, 0.3618], ["H", 0.3333, 0.5, 0.3618], ["H", 0.5, 0.8333, 0.3618], ["H", 0.5, 0.3333, 0.3618], ["H", 0.6667, 0.6667, 0.3618], ["H", 0.8333, 0.0, 0.3618], ["H", 0.6667, 0.1667, 0.3618], ["H", 0.8333, 0.5, 0.3618], ["H", 0.0, 0.8333, 0.3618], ["H", 0.0, 0.3333, 0.3618], ["Si", 0.9943, 0.4926, 0.9999], ["Si", 0.1619, 0.8303, 0.0006], ["Si", 0.9954, 0.9912, 0.9995], ["Si", 0.164, 0.3314, 0.9991], ["Si", 0.3302, 0.6596, 0.0008], ["Si", 0.3359, 0.1649, 0.0002], ["Si", 0.4955, 0.4941, 0.9992], ["Si", 0.6622, 0.8285, 0.0003], ["Si", 0.4926, 0.9901, 0.0001], ["Si", 0.6654, 0.3332, 0.9996], ["Si", 0.8334, 0.6619, 0.0004], ["Si", 0.8354, 0.1611, 0.9988], ["C", 0.1624, 0.6623, 0.0134], ["C", 0.33, 0.9961, 0.0149], ["C", 0.1645, 0.1621, 0.0124], ["C", 0.3309, 0.4946, 0.0149], ["C", 0.4972, 0.828, 0.0153], ["C", 0.4994, 0.3309, 0.0149], ["C", 0.665, 0.6622, 0.0132], ["C", 0.8311, 0.9946, 0.0143], ["C", 0.6649, 0.1623, 0.0118], ["C", 0.8314, 0.4961, 0.015], ["C", 0.9968, 0.8288, 0.0152], ["C", 0.9974, 0.3292, 0.0146], ["Si", 0.1657, 0.6657, 0.0579], ["Si", 0.3326, 0.9993, 0.0584], ["Si", 0.1662, 0.1659, 0.0575], ["Si", 0.3329, 0.4987, 0.0582], ["Si", 0.4996, 0.8324, 0.0585], ["Si", 0.5, 0.3331, 0.0583], ["Si", 0.6662, 0.6657, 0.0578], ["Si", 0.833, 0.9992, 0.0581], ["Si", 0.6665, 0.166, 0.0573], ["Si", 0.8329, 0.4993, 0.0584], ["Si", 0.9993, 0.8326, 0.0586], ["Si", 0.9995, 0.3327, 0.0581], ["C", 0.1667, 0.5, 0.0727], ["C", 0.3333, 0.8333, 0.0727], ["C", 0.1667, 1.0, 0.0727], ["C", 0.3333, 0.3333, 0.0727], ["C", 0.5, 0.6667, 0.0727], ["C", 0.5, 0.1667, 0.0727], ["C", 0.6667, 0.5, 0.0727], ["C", 0.8333, 0.8333, 0.0727], ["C", 0.6667, 1.0, 0.0727], ["C", 0.8333, 0.3333, 0.0727], ["C", 0.0, 0.6667, 0.0727], ["C", 0.0, 0.1667, 0.0727], ["Si", 0.1667, 0.5, 0.1166], ["Si", 0.3333, 0.8333, 0.1166], ["Si", 0.1667, 1.0, 0.1166], ["Si", 0.3333, 0.3333, 0.1166], ["Si", 0.5, 0.6667, 0.1166], ["Si", 0.5, 0.1667, 0.1166], ["Si", 0.6667, 0.5, 0.1166], ["Si", 0.8333, 0.8333, 0.1166], ["Si", 0.6667, 1.0, 0.1166], ["Si", 0.8333, 0.3333, 0.1166], ["Si", 0.0, 0.6667, 0.1166], ["Si", 0.0, 0.1667, 0.1166], ["C", 0.1667, 0.6667, 0.1311], ["C", 0.3333, 0.0, 0.1311], ["C", 0.1667, 0.1667, 0.1311], ["C", 0.3333, 0.5, 0.1311], ["C", 0.5, 0.8333, 0.1311], ["C", 0.5, 0.3333, 0.1311], ["C", 0.6667, 0.6667, 0.1311], ["C", 0.8333, 0.0, 0.1311], ["C", 0.6667, 0.1667, 0.1311], ["C", 0.8333, 0.5, 0.1311], ["C", 0.0, 0.8333, 0.1311], ["C", 0.0, 0.3333, 0.1311], ["Si", 0.1667, 0.6667, 0.1748], ["Si", 0.3333, 0.0, 0.1748], ["Si", 0.1667, 0.1667, 0.1748], ["Si", 0.3333, 0.5, 0.1748], ["Si", 0.5, 0.8333, 0.1748], ["Si", 0.5, 0.3333, 0.1748], ["Si", 0.6667, 0.6667, 0.1748], ["Si", 0.8333, 0.0, 0.1748], ["Si", 0.6667, 0.1667, 0.1748], ["Si", 0.8333, 0.5, 0.1748], ["Si", 0.0, 0.8333, 0.1748], ["Si", 0.0, 0.3333, 0.1748], ["C", 1.0, 0.5, 0.1893], ["C", 0.1667, 0.8333, 0.1893], ["C", 0.0, 0.0, 0.1893], ["C", 0.1667, 0.3333, 0.1893], ["C", 0.3333, 0.6667, 0.1893], ["C", 0.3333, 0.1667, 0.1893], ["C", 0.5, 0.5, 0.1893], ["C", 0.6667, 0.8333, 0.1893], ["C", 0.5, 1.0, 0.1893], ["C", 0.6667, 0.3333, 0.1893], ["C", 0.8333, 0.6667, 0.1893], ["C", 0.8333, 0.1667, 0.1893], ["Si", 1.0, 0.5, 0.2331], ["Si", 0.1667, 0.8333, 0.2331], ["Si", 0.0, 0.0, 0.2331], ["Si", 0.1667, 0.3333, 0.2331], ["Si", 0.3333, 0.6667, 0.2331], ["Si", 0.3333, 0.1667, 0.2331], ["Si", 0.5, 0.5, 0.2331], ["Si", 0.6667, 0.8333, 0.2331], ["Si", 0.5, 1.0, 0.2331], ["Si", 0.6667, 0.3333, 0.2331], ["Si", 0.8333, 0.6667, 0.2331], ["Si", 0.8333, 0.1667, 0.2331], ["C", 0.1667, 0.6667, 0.2477], ["C", 0.3333, 0.0, 0.2477], ["C", 0.1667, 0.1667, 0.2477], ["C", 0.3333, 0.5, 0.2477], ["C", 0.5, 0.8333, 0.2477], ["C", 0.5, 0.3333, 0.2477], ["C", 0.6667, 0.6667, 0.2477], ["C", 0.8333, 0.0, 0.2477], ["C", 0.6667, 0.1667, 0.2477], ["C", 0.8333, 0.5, 0.2477], ["C", 0.0, 0.8333, 0.2477], ["C", 0.0, 0.3333, 0.2477], ["H", 0.1667, 0.6667, 0.2725], ["H", 0.3333, 0.0, 0.2725], ["H", 0.1667, 0.1667, 0.2725], ["H", 0.3333, 0.5, 0.2725], ["H", 0.5, 0.8333, 0.2725], ["H", 0.5, 0.3333, 0.2725], ["H", 0.6667, 0.6667, 0.2725], ["H", 0.8333, 0.0, 0.2725], ["H", 0.6667, 0.1667, 0.2725], ["H", 0.8333, 0.5, 0.2725], ["H", 0.0, 0.8333, 0.2725], ["H", 0.0, 0.3333, 0.2725], ["O", 0.0106, 0.7112, 0.8563], ["Zr", 0.8806, 0.171, 0.764], ["Zr", 0.4796, 0.3462, 0.9284], ["O", 0.5559, 0.1266, 0.8477], ["Zr", 0.1139, 0.2007, 0.7045], ["Ge", 0.9011, 0.4087, 0.8311], ["O", 0.9747, 0.9604, 0.9611], ["Zr", 0.2265, 0.426, 0.8162], ["O", 0.1524, 0.8444, 0.9623], ["O", 0.0074, 0.9733, 0.8495], ["O", 0.917, 0.384, 0.791], ["Zr", 0.3598, 0.8415, 0.7041], ["O", 0.1465, 0.9548, 0.9104], ["O", 0.2864, 0.2588, 0.91], ["O", 0.703, 0.9644, 0.7467], ["O", 0.8372, 0.1861, 0.6722], ["O", 0.9442, 0.1478, 0.9024], ["O", 0.2258, 0.5524, 0.7817], ["O", 0.096, 0.2598, 0.7814], ["O", 0.6636, 0.3349, 0.6714], ["Zr", 0.6762, 0.1508, 0.8863], ["O", 0.4881, 0.4803, 0.9616], ["O", 0.8357, 0.0662, 0.8032], ["O", 0.0108, 0.3169, 0.7246], ["O", 0.7301, 0.2217, 0.7404], ["O", 0.4325, 0.7611, 0.7368], ["O", 0.3327, 0.6854, 0.6727], ["O", 0.3183, 0.8205, 0.9109], ["O", 0.4148, 0.5545, 0.8325], ["Ge", 0.8282, 0.4834, 0.9365], ["O", 0.3441, 0.2977, 0.8005], ["O", 0.4241, 0.2971, 0.8589], ["Ge", 0.2072, 0.1839, 0.7746], ["O", 0.4706, 0.1188, 0.7927], ["O", 0.8565, 0.6591, 0.9619], ["O", 0.6903, 0.4912, 0.9098], ["O", 0.3582, 0.7799, 0.854], ["O", 0.9529, 0.0605, 0.7333], ["Zr", 0.0257, 0.3383, 0.9284], ["O", 0.6857, 0.8421, 0.6744], ["Zr", 0.1643, 0.6717, 0.8787], ["O", 0.9269, 0.6737, 0.7889], ["O", 0.5041, 0.1655, 0.9096], ["O", 0.7612, 0.444, 0.8439], ["O", 0.4106, 0.0308, 0.7281], ["O", 0.4958, 0.9917, 0.6725], ["O", 0.1543, 0.3382, 0.9618], ["O", 0.5114, 0.6907, 0.8972], ["O", 0.4618, 0.9598, 0.9629], ["O", 0.5248, 0.8399, 0.8025], ["Zr", 0.814, 0.6443, 0.8758], ["O", 0.1701, 0.8319, 0.6733], ["O", 0.2598, 0.9952, 0.8424], ["Zr", 0.469, 0.7822, 0.9321], ["O", 0.2103, 0.8011, 0.799], ["O", 0.1116, 0.0027, 0.7841], ["Zr", 0.2195, 0.1466, 0.8702], ["O", 0.8875, 0.7653, 0.7273], ["Zr", 0.5354, 0.293, 0.8241], ["Zr", 0.8583, 0.3345, 0.7031], ["O", 0.1466, 0.5079, 0.9023], ["Ge", 0.9986, 0.8178, 0.9354], ["O", 0.5122, 0.5014, 0.6714], ["Ge", 0.5156, 0.353, 0.6867], ["Zr", 0.4021, 0.9372, 0.822], ["O", 0.3335, 0.6528, 0.9635], ["Zr", 0.5455, 0.7423, 0.8526], ["O", 0.1604, 0.7259, 0.7306], ["O", 0.853, 0.2541, 0.8538], ["Zr", 0.3353, 0.9999, 0.9318], ["O", 0.6554, 0.8325, 0.962], ["O", 0.6531, 0.7063, 0.7563], ["O", 0.9844, 0.5102, 0.6728], ["O", 0.8293, 0.3378, 0.9133], ["O", 0.2625, 0.2154, 0.7357], ["O", 0.7175, 0.7084, 0.8479], ["O", 0.6356, 0.4047, 0.7833], ["Zr", 0.9932, 0.691, 0.7002], ["O", 0.8845, 0.5189, 0.7321], ["Zr", 0.9, 0.085, 0.8458], ["Zr", 0.791, 0.8771, 0.7148], ["O", 0.9757, 0.6482, 0.9142], ["Zr", 0.8208, 0.9795, 0.9302], ["Zr", 0.0946, 0.619, 0.7715], ["Zr", 0.7583, 0.5838, 0.7595], ["O", 0.6714, 0.3594, 0.9614], ["O", 0.8399, 0.6713, 0.6705], ["O", 0.8556, 0.816, 0.9106], ["O", 0.006, 0.0183, 0.675], ["O", 0.0898, 0.518, 0.8396], ["O", 0.8586, 0.153, 0.9612], ["Ge", 0.5619, 0.8064, 0.7649], ["O", 0.9713, 0.4722, 0.9615], ["O", 0.351, 0.2001, 0.6733], ["O", 0.1278, 0.2543, 0.8489], ["O", 0.361, 0.1684, 0.9623], ["Zr", 0.0646, 0.8619, 0.8179], ["O", 0.6953, 0.9687, 0.862], ["Zr", 0.5345, 0.2011, 0.75], ["O", 0.1722, 0.3426, 0.6712], ["O", 0.5682, 0.3837, 0.725], ["O", 0.6414, 0.9908, 0.9172]]}, "definitions": "The barrier for holes is the channel's valence edge less the insulator's, and that for electrons is the insulator's conduction edge less the channel's. By our own rule, the glass's valence edge passes over one filled level for every 20 anions, which in oxides usually puts it 0.2 to 0.7 eV under the highest, and with nitrogen can put it further. Its conduction edge passes over up to as many empty levels that are spread over fewer than ten atoms.", "run_times": ["r²SCAN and HSE06 on the channel's crystal (8 atoms): 8 s on 16 vCPUs (Intel Xeon).", "melt, quench and vibrations of the glass with PET-MAD, 6 runs (105 atoms): 1,757 to 3,074 s each on 4 vCPUs (AMD EPYC).", "r²SCAN relaxation of the glass in the DFT code, 6 runs (105 atoms): 167 to 438 s each on 16 vCPUs (AMD EPYC, Intel Xeon).", "levels of the glass in the DFT code, once with HSE06 and twice with dielectric-dependent PBE0, 6 runs (105 atoms): 314 to 462 s each on 16 vCPUs (AMD EPYC, Intel Xeon).", "melt and quench of the insulator on the channel with PET-MAD, 10 runs (270 atoms): 740 to 2,400 s each on 16 vCPUs (AMD EPYC, Intel Xeon).", "r²SCAN relaxation of the stack in the DFT code, 10 runs (366 atoms): 215 to 810 s each on 16 vCPUs (AMD EPYC, Intel Xeon)."]}